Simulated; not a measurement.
{"formula": "TbPO4", "space_group": "I4_1/amd", "property": "the electronic and static permittivities, Born charges and optical vibrations at Γ", "method": {"name": "the dielectric response, starting from the crystal as relaxed in r²SCAN", "program": "our DFT code", "run_in": "r²SCAN", "as_run": ["Our DFT code calculated the response to a field and the vibrations at Γ by perturbation theory in r²SCAN, for the relaxed crystal."], "by_quantity": ["birefringence: r²SCAN, of the electrons alone, at long wavelengths; in size", "refractive index: r²SCAN, of the electrons alone, at long wavelengths"], "in_general": "Perturbation theory gives the electronic permittivity and, except in most magnets, the Born charges. Where it can't take the ground state's functional, another stands in. Harmonic vibrations give the ions' part. Against measurements, r²SCAN's electronic permittivity was typically 5% off (HSE06's 2%), at worst 31% high or 66% low, and the top frequency 3%. Across 120 crystals, r²SCAN's static permittivity was typically 4% off below 20, and 21% above. Our DFT code gives the electrons' response and force constants. A repeat uses VASP. Our own scripts take slopes where runs give only forces or Berry phases, impose symmetry and sum rules, find the modes, and apply Gonze and Lee's formulas.", "caveats": ["Our PAW files hold the 4f electrons of Tb in the core, as those of a trivalent ion, so its 4f moments and levels are left out unless a method treats that shell by name."]}, "notes": ["Our DFT code calculated the response to a field and the vibrations at Γ by perturbation theory in r²SCAN, for the relaxed crystal."], "structure": {"origin_choice": 2, "cell": {"a": 6.926, "c": 6.043}, "sites": [["Tb", "4a", 0, 0.75, 0.125], ["P", "4b", 0, 0.25, 0.375], ["O", "16h", 0, 0.0758, 0.2163]], "relaxed_in": "r²SCAN", "starting_structure": "a measured one from the Crystallography Open Database"}, "values": {"electronic_permittivity": 3.13, "static_permittivity": 8.4, "refractive_index": 1.77, "birefringence": 0.101, "lowest_optical_vibration_at_Γ_in_cm⁻¹": 115, "highest_vibration_at_Γ_without_the_longitudinal_shift_in_cm⁻¹": 1055, "highest_vibration_at_Γ_with_the_longitudinal_shift_in_cm⁻¹": 1183}, "notes_on_the_results": {"notes": ["Electronic permittivity ε∞, with the ions held: 3.01 in the plane of a and b and 3.38 along c, with a mean of 3.13. Well below the gap and above the vibrations, the mean gives a refractive index of 1.770, and the birefringence is 0.101, with the higher index for a field along c.", "Born charges in e, as means over directions: Tb +3.96, P +3.75 (principal values +3.40, +3.40 and +4.44), O −1.93 (principal values −2.93, −1.81 and −1.04).", "Static permittivity, with the ions free and the cell held: 8.09 in the plane of a and b and 9.11 along c, with a mean of 8.43. Of the 5.30 that the ions add to the mean, 2.54 comes from the vibration at 199 cm⁻¹ (kinetic energy 49% O, 35% Tb and 16% P), 1.53 from that at 273 cm⁻¹ (54% O, 36% Tb and 10% P) and 0.52 from that at 988 cm⁻¹ (59% O and 41% P). The polar vibrations' mean frequency, weighted by what each adds and taken over inverse squares, is 245 cm⁻¹.", "Optical vibrations at Γ, without the longitudinal shift, run from 115 to 1055 cm⁻¹, and number 33. The lowest one's kinetic energy is 100% O, and the highest one's 60% O and 40% P. With the field that a long polar wave brings, the highest frequency in any direction is 1183 cm⁻¹, and that vibration's kinetic energy is 53% O and 47% P."]}, "run_times": {"this_calculation": ["Our DFT code, r²SCAN DFPT Γ-point phonons, permittivity and Born charges with their ground state (12 atoms, 4×4×4 k-mesh): 96 s on 16 vCPUs (Intel Xeon)."]}}